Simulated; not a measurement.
{"formula": "ScTi2Nb", "space_group": "P4/mmm", "property": "orbital make-up of the electronic states", "method": {"name": "r²SCAN, with Löwdin's projections of the states", "program": "our DFT code", "known_error": "In our tests on 61 crystals, our DFT code and VASP agreed within 0.05 eV on a centre and 1 point on a share nine times in ten, but another choice of orbitals often changes a share by 10 to 60% of itself, and typically moves a centre by 0.1 eV, or by 0.3 for an early metal's d and 0.7 for a metal's p."}, "notes": ["Our DFT code projects the states on free atoms' orbitals, made orthogonal by Löwdin's method, and our own script averages over energy, so counts and shares are approximate.", "A shell's centre is the mean energy of the middle 80% of its filled states, over all its element's atoms, and its marks are the means around their 10% and 90% points. Its count includes its share of the bonds, so a formally empty shell has one too.", "Energies are from the Fermi level, and states are counted down to −17 eV. A shell may have gaps between its marks, so its centre is a mean and needn't be a level. Weight in a distant band can pull a mark far out, and the centre too.", "Densities of states are of both spins, and are converged to about 5%, except beside narrow peaks and in dips. Those at the Fermi level are averaged over about 0.1 eV, so beside a steep edge they take in its tail.", "The rest of the states lies in shells that aren't named, such as most elements' outer s, or in no orbital, as between the atoms. Most metals' empty p shells aren't projected on, so their neighbours' counts and shares take in part of that weight.", "The d shell of Sc is wide enough to take in part of the neighbours' states, so its weight in the filled states and at the Fermi level can be too high.", "The remaining notes are on the crystal's structure and ground state.", "r²SCAN can give a metal moments that are too large, or that the real one lacks, and can choose the wrong order."], "structure": {"cell": {"a": 3.381, "c": 6.79}, "sites": [["Sc", "1a", 0, 0, 0], ["Ti", "2h", 0.5, 0.5, 0.2874], ["Nb", "1b", 0, 0, 0.5]], "relaxed_in": "r²SCAN", "starting_structure": "a calculated one from the Alexandria database"}, "values": {"filled_shells": {"Sc 3d": {"electrons_per_atom": 1.8, "centre_eV": -0.92, "lower_mark_eV": -2.4, "upper_mark_eV": -0.1}, "Ti 3d": {"electrons_per_atom": 2.9, "centre_eV": -1.02, "lower_mark_eV": -2.4, "upper_mark_eV": -0.2}, "Nb 4d": {"electrons_per_atom": 4.6, "centre_eV": -1.46, "lower_mark_eV": -2.7, "upper_mark_eV": -0.5}}, "states_at_the_fermi_level_per_eV_per_atom": 1.51, "mean_states_per_eV_per_atom_in_ranges_from_the_fermi_level": {"−1.5 to 0 eV": 1.44, "−0.3 to 0 eV": 1.69, "0 to 0.3 eV": 1.16, "0 to 1.5 eV": 1.11}, "shares_at_the_fermi_level_percent": {"Ti 3d": 53, "Sc 3d": 22, "Nb 4d": 10, "the rest": 15}, "states_at_the_fermi_level_per_eV_per_atom_of_its_element": {"Sc 3d": 1.32, "Ti 3d": 1.61, "Nb 4d": 0.58}}, "ground_state": {"method": "r²SCAN", "program": "our DFT code", "energy_above_hull_meV_per_atom": 76, "magnetic_order": "antiferromagnetic"}, "notes_on_the_results": {"notes": ["Within 1.5 eV of the Fermi level the density of states, per eV and atom and averaged over about 0.1 eV, is highest (2.01) at −0.85 eV. It stays above half of that from −1.18 to +0.23 eV. Within 1.5 eV of the Fermi level it is lowest (0.67) at +0.40 eV."]}, "run_times": {"this_property": ["Our DFT code, r²SCAN single point with density of states (8 atoms, 384 k-points, 1,960-point k-mesh for the density of states, spin-polarised): 27 s on 16 vCPUs (AMD EPYC)."]}}